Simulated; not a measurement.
{"formula": "K3Na(SO4)2", "space_group": "P-3m1", "property": "dielectric response", "method": {"name": "r²SCAN perturbation theory, at 0 K", "program": "dft", "known_error": "In our tests against measurements, in r²SCAN, electronic permittivities of main-group and closed-shell compounds were typically 4% too high (65 crystals), and static ones under 20 were 4% off (85, mostly measured at room temperature)."}, "notes": ["The indices and the reflectance, at normal incidence, hold well below the gap and above the vibrations, and the polarisability is by Clausius and Mossotti's relation. A single permittivity is a mean over directions, and the single index and the reflectance follow from the mean electronic permittivity. The principal indices are listed lowest first, and the birefringence is their spread.", "Tensors have x along a and y in the plane of a and b, and a Born tensor is that of the atom at its site's listed position, with a row for each direction of the field. An element's sites are numbered in the structure's order.", "The listed frequencies are harmonic, at Γ and transverse, with each degenerate set given once. Stability away from Γ wasn't calculated.", "The remaining notes are on the crystal's structure and ground state.", "The gap in r²SCAN is typically 20 to 30% too narrow, by our tests."], "structure": {"cell": {"a": 5.661, "c": 7.289}, "sites": [["K", "1a", 0, 0, 0], ["K", "2d", "1/3", "2/3", 0.3257], ["Na", "1b", 0, 0, 0.5], ["S", "2d", "1/3", "2/3", 0.7682], ["O", "2d", "1/3", "2/3", 0.9689], ["O", "6i", 0.191, 0.809, 0.6961]], "relaxed_in": "r²SCAN", "starting_structure": "a measured one from the Crystallography Open Database"}, "values": {"static_permittivity": 7.38, "electronic_permittivity": 2.27, "ionic_permittivity": 5.1, "refractive_index": 1.51, "principal_refractive_indices": [1.504, 1.504, 1.517], "birefringence": 0.013, "reflectance_below_the_gap": 0.041, "electronic_polarisability_Å3_per_formula_unit": 14.4, "static_permittivity_tensor": [[8.46, 0, 0], [0, 8.46, 0], [0, 0, 5.2]], "electronic_permittivity_tensor": [[2.26, 0, 0], [0, 2.26, 0], [0, 0, 2.3]], "born_charges_e": [{"site": "K1", "mean": 1.2, "tensor": [[1.25, 0, 0], [0, 1.25, 0], [0, 0, 1.1]]}, {"site": "K2", "mean": 1.18, "tensor": [[1.14, 0, 0], [0, 1.14, 0], [0, 0, 1.27]]}, {"site": "Na", "mean": 1.23, "tensor": [[1.25, 0, 0], [0, 1.25, 0], [0, 0, 1.19]]}, {"site": "S", "mean": 3.24, "tensor": [[3.18, 0, 0], [0, 3.18, 0], [0, 0, 3.34]]}, {"site": "O1", "mean": -1.33, "tensor": [[-0.91, 0, 0], [0, -0.91, 0], [0, 0, -2.17]]}, {"site": "O2", "mean": -1.43, "tensor": [[-1.8, 0.42, -0.33], [0.42, -1.31, 0.19], [-0.33, 0.19, -1.19]]}], "infrared_active_frequencies_cm-1": [51, 110, 136, 160, 164, 201, 219, 440, 604, 606, 984, 1087, 1176], "permittivity_that_each_adds": [2.18, 0.13, 0.1, 1.06, 0.49, 0.5, 0.25, 0.0, 0.04, 0.06, 0.0, 0.2, 0.09], "other_optical_frequencies_cm-1": [75, 118, 120, 136, 149, 163, 175, 445, 608, 619, 988, 1075, 1208], "highest_polar_longitudinal_frequency_cm-1": 1245}, "measured": ["The measured refractive index is 1.499, for light polarised along c, on a powder (Swanson et al., NBS Monograph 25, Section 6, 1968).", "The measured refractive index is 1.494, for light polarised in the basal plane, on a powder (Swanson et al., NBS Monograph 25, Section 6, 1968).", "An index that is measured with visible or near-infrared light lies above its long-wavelength limit, and the more so the nearer the light is to the gap.", "Measured: refractive index 1.493 (glaserite, at 589 nm, in the basal plane).", "Measured: refractive index 1.4993 (glaserite, single crystal, at 589 nm, along c).", "Measured: refractive index 1.4996 (glaserite, single crystal, at 589 nm, along c).", "Measured: size of the birefringence 0.006 (glaserite)."], "ground_state": {"method": "r²SCAN", "program": "dft", "energy_above_hull_meV_per_atom": 0, "magnetic_order": "none"}, "notes_on_the_results": {"notes": ["Of the 5.10 that the ions add to the mean permittivity, 2.18 comes from the vibration at 51 cm⁻¹ (kinetic energy 51% O and 46% K), 1.06 from that at 160 cm⁻¹ (68% K and 24% O) and 0.50 from that at 201 cm⁻¹ (90% Na). The polar vibrations' mean frequency, weighted by what each adds and taken over inverse squares, is 74 cm⁻¹.", "The lowest optical vibration's kinetic energy is 51% O and 46% K, and the highest one's 55% O and 45% S.", "The structure's symmetry forbids piezoelectricity."]}, "run_times": {"this_property": ["r²SCAN DFPT Γ-point phonons, permittivity and Born charges with their ground state (14 atoms, 4×4×4 k-mesh, further k-points of its own for the field's response): 17 s on 16 vCPUs (AMD EPYC)."]}}